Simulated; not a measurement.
{"formula": "LiF", "space_group": "Fm-3m", "property": "sound speeds, the Debye temperature, and rough estimates of the thermal conductivity", "method": {"name": "Christoffel's equation for sound, starting from the crystal as relaxed in vdW-DF2", "program": "VASP 6.6.1", "run_in": "vdW-DF2", "by_quantity": ["Debye temperature, longitudinal speed of sound, transverse speed of sound: vdW-DF2, from the elastic constants"], "in_general": "The elastic constants, from strained cells in the ground state's own method, give the speeds and the Debye temperature. Cahill's model gives the conductivity of a glass, and Slack's formula a rough one for the crystal, with no scattering calculated and the anharmonicity guessed from Poisson's ratio. In our test on 51 measured crystals, with r²SCAN's elastic constants, Slack's was typically off by a factor of 2.6, either way. The ground state's own program gives the stresses. Our own scripts fit the elastic constants to them, and apply the published formulas."}, "values": {"longitudinal_sound_speed_of_a_polycrystal_in_km/s": 7.2, "shear_sound_speed_of_a_polycrystal_in_km/s": 4.32, "Debye_mean_of_the_sound_speeds_in_km/s": 4.73, "highest_sound_speed_in_any_direction_in_km/s": 7.73, "lowest_sound_speed_in_any_direction_in_km/s": 3.51, "acoustic_impedance_of_a_polycrystal_in_MRayl": 18.3, "Debye_temperature_from_the_elastic_constants_in_K": 691, "least_lattice_thermal_conductivity_at_300_K_by_Cahill's_model_in_W/(m_K)": 1.59, "lattice_thermal_conductivity_at_300_K_by_Slack's_formula_in_W/(m_K)": 32.1}, "structure": {"cell": {"a": 4.074}, "sites": [["Li", "4a", 0, 0, 0], ["F", "4b", 0.5, 0.5, 0.5]], "relaxed_in": "vdW-DF2", "starting_structure": "a measured one from the Crystallography Open Database"}, "notes_on_the_results": {"notes": ["Sound, from the elastic constants by VASP's vdW-DF2: in a polycrystal 7.20 km/s lengthwise and 4.32 in shear, from a bulk modulus of 68.8 GPa, a shear modulus of 47.5 GPa and a density of 2.55 g/cm³. Its acoustic impedance is 18.3 MRayl.", "The three waves' speeds in km/s are 6.59, 4.96 and 4.96 along a. Over all directions they range from 3.51 to 7.73.", "Debye temperature: 691 K, from a mean speed of 4.73 km/s, which is over the single crystal's directions and weights the slowest waves most.", "Cahill's model gives 1.59 W/(m K) at 300 K for the conductivity that its lattice would have as a glass, which is roughly the least that it could have.", "Slack's formula gives 32 W/(m K) at 300 K, for 2 atoms in the primitive cell and a Grüneisen parameter of 1.36, which is only guessed from Poisson's ratio, 0.22. No scattering of phonons was calculated."]}, "run_times": {"this_calculation": ["The learned potential PET-OMat, finite-difference Hessian to precondition DFT's relaxation, 2 runs (2 atoms): 1 s each on 4 vCPUs (AMD EPYC).", "VASP, vdW-DF2 relaxation in a fixed cell for the elastic constants, 2 runs (2 atoms, 10×10×10 k-mesh, 1 step): 14 to 15 s each on 16 vCPUs (AMD EPYC).", "Together these used 7.9 vCPU-minutes."]}}